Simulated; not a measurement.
{"formula": "Pb2(VO)3(SeO3)5", "space_group": "Pnma", "property": "a calculation that gave no result", "of": "relaxed structure and ground state", "method": {"name": "rVV10", "program": "VASP 6.6.1", "in_general": "The crystal is relaxed with density functional theory in VASP, a plane-wave PAW code, using rVV10, a nonlocal van der Waals functional, with spin. DFT starts from a learned potential's guess (PET-MAD or PET-OMat) where that lies near the starting structure, and from the starting structure too where the guess goes far. A few collinear magnetic orders are tried wherever a moment survives, and the relaxation keeps the starting symmetry unless such an order lowers it. All this is at 0 K, for perfectly ordered crystals, without zero-point energy, spin–orbit coupling or a Hubbard U. VASP gives the energies, forces and stresses, and our own optimiser moves the atoms and the cell, with the stress corrected for the finite cutoff."}, "notes": ["Its times may leave out other runs that it had begun."], "structure": {"relaxed_in": null, "starting_structure": "a measured one from the Crystallography Open Database", "before_relaxation": {"space_group": "Pnma", "cell": {"a": 17.013, "b": 10.71, "c": 9.059}, "sites": [["Pb", "4c", 0.1918, 0.25, 0.1327], ["Pb", "4c", 0.2823, 0.25, 0.644], ["V", "4c", 0.4787, 0.25, 0.5202], ["V", "8d", 0.1573, 0.5075, 0.4729], ["Se", "4c", 0.0622, 0.25, 0.6052], ["Se", "8d", 0.0455, 0.0188, 0.1835], ["Se", "8d", 0.1869, 0.519, 0.8268], ["O", "4c", 0.0421, 0.25, 0.7823], ["O", "4c", 0.4294, 0.25, 0.3704], ["O", "8d", 0.058, 0.1164, 0.0352], ["O", "8d", 0.0869, 0.605, 0.4687], ["O", "8d", 0.0887, 0.6137, 0.1181], ["O", "8d", 0.1191, 0.0821, 0.2867], ["O", "8d", 0.1292, 0.1309, 0.6037], ["O", "8d", 0.2156, 0.5633, 0.6531], ["O", "8d", 0.2422, 0.6227, 0.9207], ["O", "8d", 0.2488, 0.6019, 0.3646]]}}, "notes_on_the_results": {"notes": ["It was stopped before it finished."]}, "run_times": {"this_calculation": ["The learned potential PET-OMat, first guess at the structure, which DFT may not use (112 atoms): 21 s on 4 vCPUs (AMD EPYC).", "VASP, rVV10 single point, 12 runs (112 atoms): from 37 min (4 k-points, spin-polarised, light settings) to 3.6 h (32 k-points, spin-polarised) on 32 vCPUs, summing to 19 h.", "The learned potential PET-OMat, finite-difference Hessian to precondition DFT's relaxation, 2 runs (112 atoms): 28 to 40 s each on 4 vCPUs (AMD EPYC).", "VASP, rVV10 relaxation, 2 runs (112 atoms, spin-polarised): 3.6 h (8 k-points, 3 steps) and 7.7 h (4 k-points, 10 steps) on 32 vCPUs (AMD EPYC).", "VASP, rVV10 single point with band energies, unfinished (112 atoms, 18 k-points, spin-polarised): 10 h on 32 vCPUs (AMD EPYC).", "Together these used 1296 vCPU-hours."]}}